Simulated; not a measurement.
{"formula": "CuGaS2", "space_group": "I-42d", "property": "the elastic constants, and the bulk, shear and Young's moduli", "method": {"name": "small strains, starting from the crystal as relaxed in LAK", "program": "VASP 6.6.1", "run_in": "LAK", "as_run": ["VASP strained the relaxed crystal, in LAK."], "in_general": "The cell is strained slightly along each independent direction, its atoms are relaxed, and the elastic constants are read from the stresses, in the ground state's own method and magnetic order. The moduli are Hill's means for a dense polycrystal at 0 K. They say how a perfect crystal gives at first, and nothing of when it yields or breaks. Our DFT code, VASP or ABINIT gives the forces and stresses, and our own scripts fit the constants to them. Outside our DFT code they also relax the atoms, and they correct VASP's stress for its cutoff."}, "notes": ["VASP strained the relaxed crystal, in LAK."], "structure": {"cell": {"a": 5.416, "c": 10.634}, "sites": [["Cu", "4a", 0, 0, 0], ["Ga", "4b", 0, 0, 0.5], ["S", "8d", 0.2551, 0.25, 0.125]], "relaxed_in": "LAK", "starting_structure": "a measured one from the Crystallography Open Database"}, "values": {"bulk_modulus_in_GPa": 80, "shear_modulus_in_GPa": 41, "Young's_modulus_in_GPa": 105}, "notes_on_the_results": {"notes": ["Elastic constants in GPa (atoms relaxed under strains of about 1%, x along a and y in the plane of a and b): C₁₁ = 116, C₁₂ = 60.3, C₁₃ = 63.8, C₃₃ = 112, C₄₄ = 55.6, C₆₆ = 56.1.", "A polycrystal, by Hill's mean: bulk modulus 80.0 GPa, shear modulus 41.1 GPa, Young's modulus 105 GPa, Poisson's ratio 0.28."]}, "run_times": {"this_calculation": ["The learned potential PET-OMat, finite-difference Hessian to precondition DFT's relaxation, 4 runs (8 atoms): 8 to 10 s each on 4 vCPUs (AMD EPYC), summing to 35 s.", "VASP, LAK relaxation in a fixed cell for the elastic constants, 4 runs (8 atoms, 147 k-points): from 6.3 min (4 steps) to 8.8 min (6 steps) on 16 vCPUs, summing to 29 min.", "Together these used 7.7 vCPU-hours."]}}